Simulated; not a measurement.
{"material": "amorphous Ta₆₇Ge₂₀Nb₁₃ oxide", "family": "optical oxide films and glasses", "design": {"base": "Ta", "second": "Ge", "second_percent": 20, "third": "Nb", "third_percent": 13, "fourth": null, "fourth_percent": 0}, "nominal_atomic_percent": {"Ge": 5.88, "Nb": 3.82, "O": 70.59, "Ta": 19.71}, "method": "One cell of this glass, which learned potentials quenched from the melt and DFT then relaxed. One cell's values scatter about the glass's. Springs kept the hot anions from pairing. So fast a quench leaves more disorder than a real glass has, and the composition may really crystallise or unmix. VASP then calculated the cells in r²SCAN+rVV10 at one k-point, without spin. A cell counts as relaxed if no force is over 0.15 eV/Å. A learned potential proposes how the ions follow a strain or a field, and directions in which it slides are pinned. That can leave one cell's modulus a fifth too high. The moduli are Voigt's averages, an upper bound. Neighbours are counted within 1.32 times the cation's usual distance to its three nearest anions, and their means are over the cations. The mean bond length averages each kind of bond's median. The formation energy is from the elements' crystals and molecules, whose runs had their own cutoff and k-meshes, with no correction. The electrons' responses are plain r²SCAN's. The spectrum is of independent electrons on a finer mesh, with the empty bands raised by HSE06's shift. Tauc's line is fitted where α is 30,000 to 200,000 per cm, and no gap is given where it ends well below the cells' lowest transitions. The index is at 633 nm, from ε∞ in a finite field, with that spectrum's dispersion.", "check_against_measurements": {"summary": "Against measurements on dense films and bulk glasses of oxides and oxynitrides, this method's mean error, and its root-mean-square error in a change, were: density 1% low and 5% (45 cases); Young's modulus 18% low and 21% (29 cases); index 1% high and 3% (34 cases); dielectric constant κ 3% low and 37% (76 cases); Tauc gap 13% low and 23% (31 cases, and 1 with no value). Over amorphous materials of all sorts, they were 1% high and 2% for 50 bond lengths, and 1% high and 13% for 53 coordination numbers. No formation energy or thermal conductivity was compared.", "properties": {"density": {"bar": "met", "least_change_taken_as_resolved": "12%"}, "Young's modulus": {"bar": "missed, with an error in a change of 21% (23% among films), against a bar of 11% and 64% for predicting no change", "least_change_taken_as_resolved": "26%"}, "refractive index": {"bar": "missed, with an error in a change of 4.1% among films, against a bar of 3.5% and 19% for predicting no change", "least_change_taken_as_resolved": "7%"}, "dielectric constant κ": {"bar": "missed, with an error in a change of 37% (45% among films), against a bar of 15% and 90% for predicting no change", "least_change_taken_as_resolved": "57%"}, "Tauc gap": {"bar": "missed, with an error in a change of 23%, against a bar of 9% and 39% for predicting no change", "least_change_taken_as_resolved": "26%"}, "mean bond length": {"bar": "missed, with an error in a change of 2.7% among films, against a bar of 2% and 22% for predicting no change", "least_change_taken_as_resolved": "4%"}, "mean coordination number": {"bar": "missed, with an error in a change of 13% (15% among films), against a bar of 10% and 69% for predicting no change", "least_change_taken_as_resolved": "17%"}}}, "atoms_in_the_cell": {"Ge": 6, "Nb": 4, "O": 72, "Ta": 20}, "density_g_per_cm3": 5.955, "youngs_modulus_gpa": 78.112, "mean_coordination": 5.233, "mean_bond_length_angstrom": 1.916, "formation_energy_ev_per_atom": -2.761, "bulk_modulus_gpa": 55.25, "shear_modulus_gpa": 30.89, "failures": [], "structure_from_the_learned_potential": {"cubic_cell_side_angstrom": 11.643, "positions_angstrom": {"Ge": [[9.299, 4.074, 3.263], [3.372, 8.097, 6.286], [3.921, 8.686, 11.235], [0.773, 6.152, 6.006], [8.193, 10.686, 9.166], [5.162, 9.638, 8.515]], "Nb": [[6.965, 1.818, 1.735], [1.081, 7.112, 9.46], [1.001, 10.542, 5.944], [11.166, 7.896, 3.905]], "O": [[9.985, 10.609, 0.965], [6.558, 11.472, 5.544], [11.241, 7.513, 8.431], [6.614, 1.675, 3.594], [6.239, 5.364, 6.914], [0.789, 6.009, 4.226], [2.546, 0.928, 9.891], [2.138, 6.911, 6.862], [0.446, 9.423, 4.276], [3.481, 1.426, 0.968], [0.975, 9.434, 0.992], [9.121, 9.217, 8.874], [7.236, 7.418, 4.953], [10.988, 2.278, 6.88], [0.859, 0.56, 5.181], [5.91, 4.503, 9.366], [4.597, 6.023, 2.587], [1.903, 2.574, 7.733], [8.865, 1.155, 6.162], [5.766, 2.748, 6.025], [11.279, 7.421, 2.104], [2.389, 7.984, 2.468], [7.71, 8.986, 1.391], [1.655, 11.439, 7.677], [11.112, 7.368, 5.853], [0.252, 10.557, 10.077], [3.975, 10.944, 8.56], [4.663, 2.453, 8.334], [5.159, 8.702, 10.001], [7.34, 2.266, 8.656], [10.23, 3.275, 8.926], [1.489, 5.607, 1.533], [7.332, 6.702, 2.407], [8.778, 6.894, 7.021], [3.969, 1.272, 3.736], [2.649, 9.641, 5.901], [2.062, 8.76, 8.831], [1.676, 3.02, 1.583], [9.149, 5.282, 4.535], [6.565, 4.922, 4.302], [3.92, 0.807, 6.272], [0.257, 4.747, 6.819], [6.341, 0.072, 1.375], [7.846, 10.812, 10.866], [9.158, 0.416, 8.711], [5.674, 8.922, 3.442], [4.751, 8.427, 7.302], [5.186, 3.355, 2.099], [0.815, 0.818, 0.477], [3.53, 3.524, 11.059], [8.801, 9.658, 6.174], [8.621, 1.098, 1.536], [7.962, 10.464, 3.399], [3.849, 7.455, 4.774], [4.633, 8.485, 1.127], [10.754, 4.463, 2.395], [0.351, 2.953, 4.195], [6.698, 10.427, 8.276], [2.766, 3.941, 3.618], [9.424, 8.336, 3.823], [7.888, 3.849, 2.171], [6.472, 2.478, 11.573], [8.19, 3.788, 6.939], [0.128, 7.206, 11.036], [5.959, 5.262, 0.44], [10.174, 11.623, 4.426], [9.447, 2.546, 4.052], [1.2, 5.311, 9.11], [3.019, 10.176, 10.992], [0.9, 3.027, 10.196], [2.624, 7.438, 11.111], [11.262, 9.809, 6.906]], "Ta": [[9.861, 8.392, 7.354], [2.112, 2.158, 11.379], [7.483, 8.43, 3.263], [10.846, 1.71, 5.059], [7.69, 5.802, 5.746], [6.318, 5.131, 2.477], [5.391, 3.893, 11.031], [3.298, 1.298, 7.952], [0.413, 3.581, 8.386], [8.027, 10.79, 1.082], [0.978, 4.307, 2.934], [2.062, 10.552, 9.375], [4.196, 7.781, 2.912], [3.519, 2.563, 2.49], [0.04, 10.799, 0.285], [8.469, 11.141, 5.137], [5.416, 1.223, 5.056], [9.058, 2.178, 7.843], [6.317, 3.598, 7.686], [1.222, 7.373, 1.045]]}}, "structure_relaxed_by_dft": {"cubic_cell_side_angstrom": 11.586, "positions_angstrom": {"Ge": [[9.275, 4.07, 3.222], [3.379, 8.048, 6.284], [3.923, 8.655, 11.186], [0.772, 6.133, 5.98], [8.173, 10.666, 9.13], [5.165, 9.618, 8.477]], "Nb": [[6.952, 1.831, 1.716], [1.125, 7.063, 9.413], [1.011, 10.494, 5.87], [11.106, 7.863, 3.858]], "O": [[9.917, 10.492, 1.002], [6.51, 11.363, 5.533], [11.224, 7.472, 8.385], [6.615, 1.663, 3.591], [6.165, 5.36, 6.867], [0.817, 5.974, 4.201], [2.502, 0.918, 9.828], [2.131, 6.873, 6.864], [0.436, 9.407, 4.229], [3.478, 1.387, 0.926], [0.993, 9.353, 0.984], [9.1, 9.194, 8.843], [7.203, 7.378, 4.934], [10.94, 2.263, 6.884], [0.878, 0.583, 5.131], [5.835, 4.53, 9.322], [4.524, 5.96, 2.604], [1.892, 2.577, 7.675], [8.829, 1.157, 6.133], [5.748, 2.708, 5.991], [11.212, 7.326, 2.07], [2.347, 7.937, 2.521], [7.602, 8.923, 1.379], [1.65, 11.384, 7.621], [11.063, 7.352, 5.801], [0.229, 10.471, 10.033], [3.959, 10.906, 8.519], [4.623, 2.47, 8.305], [5.176, 8.678, 9.965], [7.292, 2.302, 8.627], [10.147, 3.335, 8.894], [1.568, 5.553, 1.52], [7.275, 6.674, 2.416], [8.75, 6.868, 6.98], [3.961, 1.168, 3.68], [2.662, 9.585, 5.836], [2.105, 8.701, 8.773], [1.648, 2.964, 1.593], [9.136, 5.291, 4.484], [6.55, 4.868, 4.292], [3.885, 0.803, 6.225], [0.201, 4.744, 6.781], [6.287, 0.097, 1.369], [7.802, 10.786, 10.821], [9.139, 0.462, 8.686], [5.604, 8.925, 3.477], [4.774, 8.396, 7.268], [5.168, 3.309, 2.092], [0.794, 0.786, 0.503], [3.458, 3.521, 11.023], [8.79, 9.621, 6.126], [8.602, 1.094, 1.518], [7.911, 10.431, 3.353], [3.846, 7.342, 4.794], [4.611, 8.422, 1.145], [10.735, 4.433, 2.341], [0.345, 2.995, 4.224], [6.687, 10.43, 8.221], [2.785, 3.878, 3.618], [9.372, 8.321, 3.767], [7.855, 3.853, 2.128], [6.435, 2.489, 11.504], [8.143, 3.815, 6.873], [0.145, 7.132, 10.977], [5.883, 5.261, 0.446], [10.134, 11.58, 4.37], [9.387, 2.542, 4.028], [1.252, 5.26, 9.053], [3.007, 10.138, 10.942], [0.856, 2.986, 10.148], [2.639, 7.386, 11.048], [11.241, 9.763, 6.875]], "Ta": [[9.842, 8.364, 7.322], [2.065, 2.13, 11.34], [7.409, 8.404, 3.272], [10.795, 1.718, 5.045], [7.667, 5.747, 5.738], [6.258, 5.11, 2.471], [5.323, 3.89, 10.98], [3.265, 1.29, 7.911], [0.399, 3.577, 8.343], [7.962, 10.725, 1.104], [1.005, 4.299, 2.929], [2.031, 10.498, 9.324], [4.161, 7.735, 2.934], [3.504, 2.492, 2.475], [0.019, 10.711, 0.309], [8.426, 11.108, 5.099], [5.392, 1.179, 5.022], [9.012, 2.218, 7.812], [6.239, 3.6, 7.651], [1.23, 7.315, 1.037]]}}, "run_times": ["melt and quench on the learned potential PET-MAD-S 1.6 (with VASP's single points, to correct its pressure), 6 runs (102 atoms): 7,644 to 14,296 s each on 4 vCPUs (AMD EPYC).", "r²SCAN+rVV10 relaxation in VASP, 6 runs (102 atoms): 1,503 to 3,770 s each on 16 vCPUs (AMD EPYC, Intel Xeon).", "r²SCAN response to a field in VASP, 4 runs (102 atoms): 3,195 to 5,313 s each on 16 vCPUs (AMD EPYC).", "r²SCAN+rVV10 force constants in VASP, 4 runs (102 atoms): 1,310 to 1,929 s each on 16 vCPUs (AMD EPYC, Intel Xeon).", "r²SCAN+rVV10 elastic constants in VASP, 6 runs (102 atoms): 1,465 to 3,449 s each on 16 vCPUs (AMD EPYC, Intel Xeon).", "HSE06 levels in VASP, 4 runs (102 atoms): 343 to 460 s each on 16 vCPUs (AMD EPYC).", "r²SCAN optical spectrum in VASP, 4 runs (102 atoms): 745 to 1,693 s each on 16 vCPUs (AMD EPYC).", "r²SCAN response to a field in VASP (again, by damped steps, as the Born charges had missed their sum rule) (102 atoms): 5,935 s on 16 vCPUs (AMD EPYC)."]}